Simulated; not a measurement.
{"material": "amorphous As₂₈Se₇₂", "nominal_atomic_percent": {"As": 28.0, "Se": 72.0}, "how_its_cells_were_made": "A learned potential (a NEP) cooled 6 melts of about 100 atoms (starting temperature 1200 K) at 0.7 K/ps, under 0.3 GPa, and another, PET-MAD, annealed them. VASP, in r²SCAN+rVV10 without spin, then relaxed each glass's atoms and volume at 0 K. The melts were cooled under a load, which was chosen to bring six trial glasses near their measured densities. So fast a quench leaves more disorder than a real glass has, and the composition may really crystallise or unmix.", "cell": "Number 2 of 6. One cell's values scatter about the glass's.", "atoms_in_the_cell": {"As": 28, "Se": 72}, "structure": {"method": "A learned potential's quench, last relaxed in r²SCAN+rVV10 by our DFT code.", "cubic_cell_side_angstrom": 14.354, "positions_angstrom": {"As": [[14.2, 2.03, 1.13], [7.98, 7.34, 6.95], [11.98, 13.26, 3.19], [9.75, 11.95, 11.36], [3.93, 13.03, 3.07], [8.61, 12.98, 2.16], [6.6, 4.71, 9.95], [10.83, 0.68, 0.53], [0.17, 3.97, 8.34], [2.84, 13.49, 12.32], [8.17, 13.07, 5.84], [6.3, 12.01, 12.35], [1.89, 0.6, 5.41], [10.86, 13.78, 8.25], [2.87, 8.68, 13.74], [9.6, 5.51, 3.61], [1.71, 5.35, 0.82], [13.99, 13.77, 7.39], [13.57, 8.55, 2.58], [1.12, 9.38, 10.92], [9.59, 9.61, 13.88], [2.04, 6.42, 6.25], [11.91, 5.03, 10.2], [5.8, 6.15, 2.36], [10.08, 2.57, 11.6], [6.85, 3.26, 0.92], [13.15, 11.81, 10.44], [3.36, 5.34, 8.92]], "Se": [[4.79, 11.03, 7.32], [11.66, 13.37, 11.7], [9.76, 0.46, 6.38], [8.59, 4.92, 0.36], [12.24, 12.23, 6.95], [13.71, 3.89, 2.63], [12.13, 2.66, 10.27], [7.09, 11.16, 1.4], [2.1, 0.25, 3.02], [2.5, 6.39, 3.93], [5.46, 6.78, 6.77], [9.31, 3.65, 5.16], [0.71, 11.69, 1.41], [10.41, 4.28, 1.69], [4.51, 13.32, 6.74], [11.46, 8.48, 3.7], [7.27, 14.05, 3.88], [1.43, 12.7, 6.19], [7.97, 7.4, 9.25], [9.18, 12.26, 8.98], [14.04, 9.0, 7.81], [1.48, 3.14, 14.1], [8.09, 9.72, 6.61], [11.18, 7.51, 7.48], [12.43, 2.2, 13.88], [1.59, 2.4, 11.0], [4.23, 8.01, 2.2], [7.0, 9.88, 4.58], [13.0, 9.09, 0.22], [7.2, 10.21, 10.99], [8.03, 8.48, 12.42], [13.88, 1.13, 5.59], [6.77, 3.37, 3.31], [1.1, 5.82, 9.62], [10.06, 11.79, 3.64], [13.68, 5.62, 1.07], [3.41, 12.94, 10.05], [10.52, 8.51, 9.58], [3.46, 9.39, 11.51], [12.29, 9.58, 10.92], [5.37, 14.06, 1.42], [11.12, 7.76, 14.09], [11.29, 3.72, 6.45], [5.79, 13.01, 10.19], [1.93, 2.34, 8.65], [5.26, 4.94, 0.29], [4.37, 7.61, 8.74], [2.11, 6.44, 13.07], [12.02, 12.94, 0.78], [8.26, 13.44, 12.55], [4.42, 0.94, 12.54], [0.7, 8.4, 5.81], [5.16, 8.59, 0.04], [6.06, 4.54, 7.55], [6.71, 2.29, 10.07], [4.69, 9.85, 5.34], [10.44, 5.24, 8.1], [1.32, 10.47, 8.78], [8.98, 2.19, 9.48], [0.79, 0.31, 11.63], [10.99, 1.12, 2.89], [10.12, 4.99, 11.78], [8.39, 9.22, 1.59], [2.98, 11.27, 1.61], [0.37, 11.34, 12.22], [4.55, 4.78, 3.85], [4.4, 4.78, 11.0], [11.69, 6.3, 4.61], [6.57, 0.02, 7.13], [3.85, 1.26, 0.42], [0.57, 4.52, 6.04], [13.95, 10.85, 3.32]]}}, "density": {"method": "The volume that VASP's r²SCAN+rVV10 gave after the learned potential's quench.", "known_error": "It was about 4% under the measured density in 32 chalcogenide glasses and films.", "g_per_cm3": 4.37}, "thermal_conductivity": {"method": "Calculated by the harmonic theory of Allen and Feldman, in r²SCAN+rVV10 without spin, by our plane-wave PAW DFT code. That relaxed the cell's atoms again at its volume, to 0.003 eV/Å, and found its force constants by perturbation theory, at 300 eV and Γ. They were interpolated to 4×4×4 wavevectors, with the long-ranged forces of the Born charges. A mode's diffusivity sums its couplings to the others by the heat flux, and we gave that sum's delta function a Gaussian's standard deviation of 0.37 meV, which is four spacings of the lower half of the modes. The modes have Bose–Einstein statistics, and the structure is frozen at every temperature. Anharmonicity, the long free paths of sound waves, any electrons' heat and a film's interfaces are left out.", "known_error": "It usually reads low, and it failed its check on changes. For about 35 chalcogenide glasses and films at room temperature, it gave a median of about 0.75 of the measured value, and 0.6 to 1.15 for eight in ten. Most bulk selenides read about 0.7, as did Ge₂Sb₂Te₅, the best-measured film, while one laboratory's films and two Te-rich glasses mostly read high. It followed the changes among bulk Ge–Ga–Se glasses, but among like tellurides it did worse than assuming none. Other temperatures are unchecked, and many such glasses soften or crystallise below 600 K.", "at_300_k_w_per_m_k": 0.144, "along_x_y_and_z_at_300_k_w_per_m_k": [0.16, 0.123, 0.149], "by_temperature_w_per_m_k": {"100 K": 0.13, "150 K": 0.138, "200 K": 0.141, "250 K": 0.143, "300 K": 0.144, "400 K": 0.145, "500 K": 0.145, "600 K": 0.146}}, "dielectric_response": {"method": "Perturbation theory in r²SCAN+rVV10 by our DFT code, on one shifted k-point, with the ions' part from the harmonic modes at Γ. One soft mode can dominate that part in a cell.", "known_error": "These weren't checked against measurements, and defect levels in a quenched cell's gap can inflate them. In 99 chalcogenide cells the electronic constant was a median 6% above that of a method in VASP, and the static one 9%.", "electronic_dielectric_constant": 8.25, "static_dielectric_constant": 12.7, "mean_born_charges_e": {"As": 1.67, "Se": -0.65}}, "run_times": ["r²SCAN+rVV10 relaxation, perturbation theory with a field and Allen–Feldman sums in our DFT code (100 atoms): 1,308 s on 16 vCPUs (AMD EPYC)."]}